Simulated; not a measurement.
{"formula": "Ba2Pt3O8", "space_group": "C2/m", "property": "elastic stiffness", "method": {"name": "r²SCAN, from the stresses under strains of about 1% with the atoms relaxed, at 0 K", "program": "dft", "known_error": "In our tests of r²SCAN on semiconductors and insulators without moments, the bulk modulus was typically 6% from the measured one (167 crystals), and the shear modulus 4%, mostly too high (57)."}, "notes": ["The constants are the independent ones, in Voigt's notation, with x along a and y in the plane of a and b.", "The first three moduli are a polycrystal's, as Hill's means of Reuss's and Voigt's bounds, and they give the sound speeds and the Debye temperature. The hydrostatic bulk modulus is a single crystal's, in the limit of zero pressure. The minimum conductivity is Cahill's estimate of what vibrations alone would carry in the same solid fully disordered, at high temperature, and isn't the crystal's.", "An elastically stable crystal can still have unstable vibrations.", "The values leave out spin–orbit coupling.", "The remaining notes are on the crystal's structure and ground state.", "In our tests on compounds of Rh, Ir, Pd, Pt or Au with oxygen or a halogen, the gap in r²SCAN was typically 30 to 50% narrower than HSE06's, which may itself be too wide."], "caution": "The crystal's structure or ground state is in some doubt; see the notes after the results.", "values": {"bulk_modulus_GPa": 116, "shear_modulus_GPa": 33.1, "young_modulus_GPa": 90.7, "poisson_ratio": 0.37, "elastically_stable": true, "elastic_constants_GPa": {"C11": 146, "C12": 73.2, "C13": 94.7, "C22": 193, "C23": 101, "C33": 190, "C44": 38.0, "C55": 44.9, "C66": 13.7, "C15": -1.9, "C25": -4.5, "C35": -6.2, "C46": -0.4}, "density_g_per_cm3": 8.22, "hydrostatic_bulk_modulus_GPa": 114, "bulk_modulus_bounds_GPa": [114, 119], "shear_modulus_bounds_GPa": [29.5, 36.7], "universal_anisotropy_index": 1.3, "bulk_over_shear_modulus": 3.52, "young_moduli_along_x_y_z_GPa": [95.4, 134, 110], "linear_compressibilities_along_x_y_z_per_TPa": [4.45, 2.64, 1.66], "longitudinal_sound_speed_km_per_s": 4.42, "transverse_sound_speed_km_per_s": 2.01, "mean_sound_speed_km_per_s": 2.26, "debye_temperature_K": 271, "minimum_lattice_thermal_conductivity_W_per_m_K": 0.76}, "structure": {"cell": {"a": 12.284, "b": 6.353, "c": 5.442, "beta": 109.95}, "sites": [["Ba", "4i", 0.2812, 0, 0.8282], ["Pt", "2a", 0, 0, 0], ["Pt", "4h", 0, 0.2519, 0.5], ["O", "4i", 0.0845, 0, 0.3973], ["O", "4i", 0.4086, 0, 0.5499], ["O", "8j", 0.0927, 0.2213, 0.8863]], "relaxed_in": "r²SCAN", "starting_structure": "a calculated one from the Alexandria database"}, "ground_state": {"method": "r²SCAN", "program": "dft", "energy_above_hull_meV_per_atom": 36, "magnetic_order": "none"}, "notes_on_the_results": {"notes": ["The remaining notes are on the crystal's structure and ground state.", "Learned potentials relaxed some other structures of this formula and put them higher, and DFT didn't calculate them, so one may still be lower."]}, "run_times": {"this_property": ["r²SCAN relaxation in a fixed cell for the elastic constants, 9 runs (13 atoms, 100 k-points): from 4 s (2 steps) to 24 s (5 steps) on 16 vCPUs, summing to 2.4 min."]}}